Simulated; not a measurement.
{"formula": "Ba5Nb2O10", "space_group": "Cmc2_1", "property": "band gap", "method": {"name": "HSE06, without phonons or spin–orbit coupling, but for the values that name the coupling", "program": "dft"}, "notes": ["HSE06's band edges were sought on its k-mesh, at points where the ground state's bands lie at or near their edges, and where its own levels pointed to a narrower gap. So a place that symmetry doesn't fix is usually taken from those bands, and is only rough.", "Coordinates of k are in the reciprocal axes of the conventional cell."], "values": {"band_gap_eV": 4.17, "gap_type": "indirect", "valence_top_at": "near k = (0.21, 0.73, 0)", "conduction_bottom_at": "Γ", "least_direct_gap_eV": 4.22, "least_direct_gap_at": "Γ", "band_gap_with_spin_orbit_eV": 4.16}, "structure": {"cell": {"a": 6.045, "b": 10.602, "c": 18.196}, "sites": [["Ba", "4a", 0, -0.0048, 0], ["Ba", "4a", 0, 0.0039, 0.2698], ["Ba", "4a", 0, 0.3111, 0.6572], ["Ba", "4a", 0, 0.3244, 0.8837], ["Ba", "4a", 0, 0.3476, 0.1123], ["Nb", "4a", 0, 0.3408, 0.4664], ["Nb", "4a", 0, 0.3357, 0.3053], ["O", "4a", 0, 0.071, 0.6358], ["O", "4a", 0, 0.1931, 0.397], ["O", "4a", 0, 0.477, 0.2432], ["O", "4a", 0, 0.5127, 0.503], ["O", "8b", 0.2218, 0.4071, 0.3807], ["O", "8b", 0.2289, 0.2373, 0.2602], ["O", "8b", 0.2398, 0.2848, 0.5247]], "relaxed_in": "r²SCAN", "starting_structure": "a calculated one from the Materials Project"}, "ground_state": {"method": "r²SCAN", "program": "dft", "energy_above_hull_meV_per_atom": 17, "band_gap_eV": 3.2, "magnetic_order": "none"}, "notes_on_the_results": {"notes": ["The gap with spin–orbit coupling is HSE06's, less the 0.01 eV that the coupling takes from the gap in r²SCAN on this structure."], "on_the_method": {"known_error": "In our tests on 35 oxides of early transition metals to which it gave over 4 eV, HSE06's gap was always wider than the measured one, mostly an edge of absorption, by 1.0 eV on average."}}, "run_times": {"this_property": ["HSE06 single point with band energies (34 atoms, 9 k-points, bands at 8 k-points): 60 s on 16 vCPUs (AMD EPYC).", "r²SCAN+SOC single point with band energies (34 atoms, 24 k-points, with a search for the band edges over many further k-points): 3.9 min on 16 vCPUs (AMD EPYC).", "Together these used 79 vCPU-minutes.", "Of these, the runs added for a study of the band edges with spin–orbit coupling (methods run: r²SCAN+SOC) used 63 vCPU-minutes.", "A calculation may also rest on runs that weren't added for it."]}}